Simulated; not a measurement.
{"formula": "Nd2CuO4", "space_group": "I4/mmm", "property": "the optical frequencies, with the atoms that move in each", "method": {"name": "lattice dynamics at Γ, starting from the crystal as relaxed in SCAN", "program": "VASP 6.6.1", "run_in": "SCAN", "as_run": ["VASP calculated the vibrations at Γ from displacements in SCAN, for the relaxed crystal, in its magnetic order and averaged over that order's domains."], "in_general": "The harmonic frequencies at the zone centre of the primitive cell are calculated in the ground state's own method and magnetic order, for a metal or an insulator. They leave out the longitudinal shift, anharmonicity and the rest of the zone, so they can't show that a crystal is stable. Against 15 or more crystals' measurements, r²SCAN's and HSE06's highest frequency was typically 2 or 3% off, more if soft. Our DFT code gives the force constants, or VASP the forces on displaced atoms, from which our own scripts take them. The scripts impose the crystal's symmetry and the acoustic sum rule, and find the modes.", "caveats": ["Our PAW files hold the 4f electrons of Nd in the core, as those of a trivalent ion, so its 4f moments and levels are left out unless a method treats that shell by name."]}, "notes": ["VASP calculated the vibrations at Γ from displacements in SCAN, for the relaxed crystal, in its magnetic order and averaged over that order's domains."], "structure": {"cell": {"a": 3.936, "c": 12.234}, "sites": [["Nd", "4e", 0, 0, 0.3509], ["Cu", "2a", 0, 0, 0], ["O", "4c", 0, 0.5, 0], ["O", "4d", 0, 0.5, 0.25]], "relaxed_in": "SCAN", "starting_structure": "a measured one from the Crystallography Open Database"}, "values": {"lowest_optical_vibration_at_Γ_in_cm⁻¹": 123, "highest_vibration_at_Γ_without_the_longitudinal_shift_in_cm⁻¹": 513}, "notes_on_the_results": {"notes": ["Optical vibrations at Γ in cm⁻¹, each with the element that has the largest share of its kinetic energy: 123 (×2, 99% Nd), 123 (×2, 52% Cu), 137 (75% Cu), 231 (100% Nd), 273 (84% O), 275 (100% O), 289 (×2, 80% O), 344 (100% O), 359 (×2, 89% O), 487 (×2, 90% O), 510 (×2, 99% O), 513 (97% O). In a polar crystal these are the transverse frequencies.", "Each element's frequency in cm⁻¹, if one of its atoms moved in every primitive cell, all in step, with the other atoms held, as a root mean square over sites and directions: Nd 148, Cu 206 and O 390. That leaves out the forces between an atom and its own copies, the nearest 3.9 Å away, so an atom that moved alone could be far faster. The root mean square of all the frequencies at Γ, with the three acoustic ones as zero, is 315 cm⁻¹."]}, "run_times": {"this_calculation": ["VASP, SCAN forces in one displaced cell for Γ phonons, 16 runs (14 atoms, 128 k-points, spin-polarised): 5.9 to 18 min each on 16 vCPUs, summing to 2.9 h."]}}